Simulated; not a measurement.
{"formula": "As2Te2S", "space_group": "R-3m", "property": "surface energy and band edges", "of": {"face": "(1 0 -1 7)", "termination": "Te, with As at 0.36 Å beneath it as cut"}, "method": {"name": "r²SCAN+rVV10 on a slab, with HSE06 for the band edges that are marked so", "program": "dft", "known_error": "In our tests on ten faces, ionisation energies were on average 0.4 eV off in HSE06 and 0.8 in r²SCAN, and up to 1.1 and 1.7 too low (MgO), and seven faces' affinities 0.3 and 0.4 eV off on average, and up to 0.9 and 1.2; the surface energy is untested."}, "notes": ["Layers, chains or molecules can stay where the learned potential left them, with forces under the limit, so the outer atoms' moves are unsure.", "The cut breaks 8.2 As–S (2.74 Å) and 4.1 As–Te (2.78 Å) bonds per nm², for the two new faces together.", "The slab is bare and stoichiometric. A learned potential (PET-OMat) chose its cut and starting positions, from which r²SCAN+rVV10 relaxed it, with its middle held. A reconstruction may have been missed.", "The remaining notes are on the crystal's structure and ground state.", "Without spin–orbit coupling, a narrow gap in r²SCAN+rVV10 of a compound of Sb, Te, Hg or Tl can be too wide as well as too narrow.", "With spin–orbit coupling a gap in r²SCAN+rVV10 is usually too narrow, so it needn't be nearer the real one than the gap without."], "caution": "Some of these results are doubtful; see the notes after them.", "structure": {"cell": {"a": 3.903, "c": 29.137}, "sites": [["As", "6c", 0, 0, 0.3868], ["Te", "6c", 0, 0, 0.224], ["S", "3a", 0, 0, 0]], "relaxed_in": "r²SCAN+rVV10", "starting_structure": "a calculated one from the Alexandria database", "slab": {"atoms": 40, "thickness_A": 21.0, "surface_cell": {"a": 3.9, "b": 12.66, "gamma": 98.9}}}, "values": {"surface_energy_J_per_m2": 0.26, "ionisation_energy_eV": 5.18, "electron_affinity_eV": 4.42, "ionisation_energy_hse06_eV": 5.34, "electron_affinity_hse06_eV": 4.33, "gap_at_face_eV": 0.76, "tensile_surface_stress_averaged_over_directions_N_per_m": 0.0, "outer_atoms_move_out_from_slab_middle_A": {"Te": 0.21}}, "ground_state": {"method": "r²SCAN+rVV10", "program": "dft", "energy_above_hull_meV_per_atom": 31, "magnetic_order": "none"}, "notes_on_the_results": {"notes": ["The surface stress isn't converged with thickness: a thinner slab gives 0.3 N/m.", "The values leave out spin–orbit coupling, which takes the crystal's gap from 0.76 to 0.58 eV, and can move both band edges."]}, "run_times": {"this_property": ["The learned potential PET-OMat, first guess at the structure, which DFT may not use (5 atoms): 7 s on 4 vCPUs (Intel Xeon).", "The learned potential PET-OMat, screening and relaxations of candidate slabs, 3 runs (at most 128 atoms): from 31 s (1 face) to 87 s (14 faces) on 16 vCPUs, summing to 2.6 min.", "r²SCAN+rVV10 relaxation in a fixed cell (10 atoms, 36 k-points, cell with vacuum, 5 steps): 9 s on 4 vCPUs (Intel Xeon 6975P-C).", "r²SCAN+rVV10 single point, 2 runs: 7 s (10 atoms, 64 k-points, cell with vacuum) and 15 s (5 atoms, 256 k-points) on 4 vCPUs.", "r²SCAN+rVV10 relaxation in a fixed cell, 5 runs (cell with vacuum): from 7 s (15 atoms, 36 k-points, 2 steps) to 57 s (35 atoms, 18 k-points, 9 steps) on 16 vCPUs (AMD EPYC), summing to 3.3 min.", "r²SCAN+rVV10 single point, 4 runs: from 8 s (10 atoms, 25 k-points, cell with vacuum) to 23 s (5 atoms, 312 k-points) on 4 vCPUs (AMD EPYC), summing to 61 s.", "r²SCAN+rVV10 single point, 6 runs (cell with vacuum): from 9 s (25 atoms, 10 k-points) to 28 s (30 atoms, 24 k-points) on 16 vCPUs (AMD EPYC), summing to 2.0 min.", "r²SCAN+rVV10 single point with band energies, 3 runs (cell with vacuum): from 10 s (15 atoms, 64 k-points, bands at 16 k-points) to 63 s (40 atoms, 24 k-points, bands at 26 k-points) on 16 vCPUs (AMD EPYC), summing to 2.2 min.", "r²SCAN+rVV10 single point with band energies, 2 runs (5 atoms, bands at 1 k-point): 5 s (121 k-points) and 6 s (169 k-points) on 4 vCPUs (AMD EPYC).", "HSE06 single point with band energies (5 atoms, 121 k-points, bands at 7 k-points): 18 s on 16 vCPUs (AMD EPYC).", "HSE06 single point, 3 runs (cell with vacuum): from 10 s (10 atoms, 25 k-points) to 2.7 min (30 atoms, 10 k-points) on 16 vCPUs (AMD EPYC), summing to 3.8 min.", "Together these used 3.9 vCPU-hours.", "These runs were for 3 cuts of its faces together."]}}